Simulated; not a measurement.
{"formula": "Na3Zn2PtO6", "space_group": "C2/m", "property": "band gap", "method": {"name": "HSE06, without phonons or spin–orbit coupling", "program": "dft", "known_error": "In our tests HSE06 and r²SCAN disagreed on which magnets are half-metals, as on Co₂MnSi and Co₂FeSi, and we have no test of one spin's gap against measurement."}, "notes": ["HSE06 exaggerates a metal's splitting of the spins, and can make a half-metal of one that really has no such gap, or no moments.", "The calculation keeps the crystal's symmetry, so it could miss a gap that needs orbitals or charges to order, or atoms to pair.", "Spin–orbit coupling, which is left out, can open a gap in a partly filled 4d or 5d shell.", "The remaining notes are on the crystal's structure and ground state.", "Without a U, r²SCAN can turn an insulating oxide or halide with moments into a metal.", "r²SCAN can give a metal moments that are too large, or that the real one lacks, and can choose the wrong order."], "structure": {"cell": {"a": 5.361, "b": 9.275, "c": 5.531, "beta": 109.03}, "sites": [["Na", "2a", 0, 0, 0], ["Na", "4g", 0, 0.329, 0], ["Zn", "4h", 0, 0.1667, 0.5], ["Pt", "2d", 0, 0.5, 0.5], ["O", "4i", 0.2518, 0, 0.7039], ["O", "8j", 0.2269, 0.3412, 0.7056]], "relaxed_in": "r²SCAN", "starting_structure": "a calculated one from the Alexandria database"}, "values": {"band_gap_eV": 0.0, "gap_of_one_spin_eV": 4.26, "sizes_of_the_largest_moments_within_atomic_spheres_μB": {"Pt": 0.34, "O": 0.11}}, "ground_state": {"method": "r²SCAN", "program": "dft", "energy_above_hull_meV_per_atom": 0, "band_gap_eV": 0.0, "band_gap_with_spin_orbit_eV": 0.0, "magnetic_order": "ferromagnetic"}, "notes_on_the_results": {"notes": ["It is a half-metal in HSE06: the majority spin has a gap of 4.26 eV, with the Fermi level about 0.4 eV above the gap's lower edge.", "In r²SCAN it is a half-metal too.", "The remaining notes are on the crystal's structure and ground state.", "The ground state's Fermi level lies about 0.3 eV below a gap of about 2.6 eV, with 1 hole between them for every 12 atoms.", "Spin–orbit coupling takes the ground state's density of states at the Fermi level from 0.42 to 0.53 per eV per atom."]}, "run_times": {"this_property": ["HSE06 single point with band energies (12 atoms, 5×5×5 k-mesh, bands at 16 k-points, spin-polarised): 38 s on 16 vCPUs (AMD EPYC).", "PBEsol+U single point (12 atoms, 3×3×3 k-mesh, spin-polarised): 9 s on 4 vCPUs (Intel Xeon).", "HSE06 single point (12 atoms, 5×5×5 k-mesh, spin-polarised): 66 s on 16 vCPUs (Intel Xeon).", "Together these used 28 vCPU-minutes."]}}